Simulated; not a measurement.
{"formula": "K2Ir(NH3)Cl5", "space_group": "Pnma", "property": "surface energy and band edges", "of": {"face": "(1 0 0)", "termination": "H, with NH2 (out of NH2Cl) at 0.86 Å, Cl (out of NH2Cl) at 1.10 Å and IrCl2 at 2.50 Å beneath it as cut"}, "method": {"name": "r²SCAN on a slab, with HSE06 for the band edges that are marked so", "program": "dft", "known_error": "In our tests on ten faces, ionisation energies were on average 0.4 eV off in HSE06 and 0.8 in r²SCAN, and up to 1.1 and 1.7 too low (MgO), and seven faces' affinities 0.3 and 0.4 eV off on average, and up to 0.9 and 1.2; the surface energy is untested."}, "notes": ["The cut isn't flat, but goes round some atoms.", "The slab is bare and stoichiometric. A learned potential (PET-OMat) chose its cut and starting positions, from which r²SCAN relaxed it, with its middle held. A reconstruction may have been missed.", "The remaining notes are on the crystal's structure and ground state.", "In our tests on compounds of Rh, Ir, Pd, Pt or Au with oxygen or a halogen, the gap in r²SCAN was typically 30 to 50% narrower than HSE06's, which may itself be too wide.", "With spin–orbit coupling a gap in r²SCAN is usually too narrow, so it needn't be nearer the real one than the gap without."], "caution": "The crystal's structure or ground state is in some doubt; see the notes after the results.", "structure": {"cell": {"a": 13.567, "b": 9.783, "c": 7.27}, "sites": [["K", "8d", 0.1563, -0.0016, 0.119], ["Ir", "4c", 0.3889, 0.25, 0.1923], ["N", "4c", 0.0098, 0.25, 0.4753], ["H", "4c", 0.0745, 0.25, 0.4037], ["H", "8d", 0.0121, 0.1656, 0.5576], ["Cl", "4c", 0.2458, 0.25, 0.3847], ["Cl", "4c", 0.2906, 0.25, 0.9235], ["Cl", "4c", 0.4932, 0.25, 0.4542], ["Cl", "8d", 0.1089, 0.5092, 0.6919]], "relaxed_in": "r²SCAN", "starting_structure": "a calculated one from the Materials Project", "slab": {"atoms": 96, "thickness_A": 27.1, "surface_cell": {"a": 7.27, "b": 9.78, "gamma": 90.0}}}, "values": {"surface_energy_J_per_m2": 0.15, "ionisation_energy_eV": 4.64, "electron_affinity_eV": 2.3, "ionisation_energy_hse06_eV": 5.4, "electron_affinity_hse06_eV": 1.85, "gap_at_face_eV": 2.34, "tensile_surface_stress_averaged_over_directions_N_per_m": 0.2, "outer_atoms_move_out_from_slab_middle_A": {"H": 0.06}}, "ground_state": {"method": "r²SCAN", "program": "dft", "energy_above_hull_meV_per_atom": 0, "magnetic_order": "none"}, "notes_on_the_results": {"notes": ["The cut breaks 11.2 K–Cl (3.35 to 3.85 Å) bonds per nm², besides 2.8 H–Cl (2.33 Å) contacts and 5.6 H···Cl (2.37 Å) hydrogen bonds, for the two new faces together.", "The values leave out spin–orbit coupling, which takes the crystal's gap from 2.34 to 2.15 eV, and can move both band edges.", "The remaining notes are on the crystal's structure and ground state.", "The ground state's band edges weren't searched for again with spin–orbit coupling, so its gap with that may be too wide."]}, "run_times": {"this_property": ["The learned potential PET-OMat, first guess at the structure, which DFT may not use (48 atoms): 15 s on 4 vCPUs (AMD EPYC).", "The learned potential PET-OMat, screening and relaxations of candidate slabs, 4 runs: from 1.9 min (at most 128 atoms, 1 face) to 9.6 min (at most 200 atoms, 6 faces) on 16 vCPUs, summing to 24 min.", "r²SCAN relaxation in a fixed cell, 4 runs (cell with vacuum): from 22 s (48 atoms, 6 k-points, 5 steps) to 69 s (96 atoms, 4 k-points, 6 steps) on 16 vCPUs (AMD EPYC), summing to 3.1 min.", "r²SCAN single point, 8 runs: from 11 s (48 atoms, 24 k-points) to 48 s (96 atoms, 6 k-points, cell with vacuum) on 16 vCPUs (AMD EPYC), summing to 2.9 min.", "r²SCAN single point with band energies, 2 runs: 14 s (48 atoms, 18 k-points, bands at 1 k-point) and 64 s (96 atoms, 9 k-points, bands at 14 k-points, cell with vacuum) on 16 vCPUs (AMD EPYC).", "r²SCAN single point with band energies (48 atoms, 12 k-points, bands at 1 k-point): 31 s on 4 vCPUs (AMD EPYC).", "HSE06 single point with band energies (48 atoms, 8 k-points, bands at 1 k-point): 89 s on 32 vCPUs (Intel Xeon).", "HSE06 single point (48 atoms, 4 k-points, cell with vacuum): 63 s on 16 vCPUs (AMD EPYC).", "Together these used 9.4 vCPU-hours.", "These runs were for 3 cuts of its faces together."]}}